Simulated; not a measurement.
{"formula": "BaY2CuO5", "space_group": "Pnma", "property": "the electronic and static permittivities, Born charges and optical vibrations at Γ", "method": {"name": "the dielectric response, starting from the crystal as relaxed in PBE0", "program": "our DFT code", "run_in": "PBE0", "as_run": ["Our DFT code calculated the response to a field by perturbation theory in PBE0, for the relaxed crystal, in its magnetic order and averaged over that order's domains."], "by_quantity": ["birefringence: PBE0, of the electrons alone, at long wavelengths; in size", "refractive index: PBE0, of the electrons alone, at long wavelengths"], "in_general": "Perturbation theory gives the electronic permittivity and, except in most magnets, the Born charges. Where it can't take the ground state's functional, another stands in. Harmonic vibrations give the ions' part. Against measurements, r²SCAN's electronic permittivity was typically 5% off (HSE06's 2%), at worst 31% high or 66% low, and the top frequency 3%. Across 120 crystals, r²SCAN's static permittivity was typically 4% off below 20, and 21% above. Our DFT code gives the electrons' response and force constants. A repeat uses VASP. Our own scripts take slopes where runs give only forces or Berry phases, impose symmetry and sum rules, find the modes, and apply Gonze and Lee's formulas."}, "values": {"electronic_permittivity": 4.15, "static_permittivity": null, "refractive_index": 2.038, "birefringence": 0.051, "lowest_optical_vibration_at_Γ_in_cm⁻¹": null, "highest_vibration_at_Γ_without_the_longitudinal_shift_in_cm⁻¹": null, "highest_vibration_at_Γ_with_the_longitudinal_shift_in_cm⁻¹": null}, "structure": {"cell": {"a": 12.139, "b": 5.648, "c": 7.155}, "sites": [["Ba", "4c", 0.0953, 0.25, 0.0687], ["Y", "4c", 0.2124, 0.25, 0.6148], ["Y", "4c", 0.4263, 0.25, 0.8957], ["Cu", "4c", 0.3398, 0.25, 0.2844], ["O", "4c", 0.4005, 0.25, 0.5815], ["O", "8d", 0.0683, 0.5072, 0.663], ["O", "8d", 0.2281, 0.0047, 0.355]], "relaxed_in": "PBE0", "starting_structure": "a measured one from the Crystallography Open Database"}, "notes_on_the_results": {"notes": ["Our DFT code calculated the response to a field by perturbation theory in PBE0, for the relaxed crystal, in its magnetic order and averaged over that order's domains.", "Electronic permittivity ε∞, with the ions held: 4.23 along a, 4.20 along b and 4.03 along c, with a mean of 4.15. Well below the gap and above the vibrations, the mean gives a refractive index of 2.038, and the birefringence is 0.051.", "Born charges in e, as means over directions, with their range over an element's sites: Ba +2.77, Y +3.64 to +3.92, Cu +1.77, O −2.59 to −2.36.", "The run for the vibrations at Γ was stopped at our time limit, so neither they nor the static permittivity are given."]}, "run_times": {"this_calculation": ["Our DFT code, PBE0 DFPT Γ-point phonons with their ground state, unfinished (72 atoms, 4 k-points, spin-polarised): 15 h on 32 vCPUs (AMD EPYC).", "Our DFT code, PBE0 single point (72 atoms, 8 k-points, spin-polarised): 2.6 min on 16 vCPUs (AMD EPYC).", "Our DFT code, PBE0 DFPT permittivity and Born charges with their ground state (72 atoms, 8 k-points, spin-polarised): 6.7 h on 32 vCPUs (AMD EPYC).", "Together these used 695 vCPU-hours."]}}